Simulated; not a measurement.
{"title": "Diffusion of Pd through Ni₂Al₃, by Ni vacancies", "series": ["Guests in Ni₂Al₃, on the Ni site", "Pd in intermetallic compounds, on a host atom's site"], "method": "Plane-wave PAW DFT in our DFT code, in a neutral periodic cell of the ideal crystal, of fixed size, at 0 K, with no zero-point energy or spin–orbit coupling. The learned potential PET-MAD-S 1.6 proposed starting structures, and gives none of the values. r²SCAN relaxed them with quicker settings: a 2×2×2 k-mesh, a smearing of 0.2 eV, coarser grids, larger cores for a host's late metals, and plane waves that fade out around 390 eV. r²SCAN's energies are single points at those structures, on a 6×6×6 mesh (interpolated from a coarser one) with that cutoff at 510 eV and a search for lower electronic and magnetic states, and are extrapolated from a smearing of 0.1 eV to none. PBEsol, RPBE and optB86b-vdW gave single points on the coarse mesh, with spin only where r²SCAN has moments and with those structures stretched to each one's own lattice, and take r²SCAN's correction for the mesh.", "search": "The potential found 27 forms and tried 80 paths between them. r²SCAN then made 17 relaxations, screened the saddles that could matter by single points, and made 11 climbing-image elastic bands, from bent starts. No saddle's vibrations were calculated. The search allows one vacancy, within 5.8 Å of the guest, and at most one host atom on a wrong site, so it leaves out clusters of vacancies. This is diffusion through the perfect lattice, while in a real film grain boundaries are often much faster.", "definitions": "The migration barrier is the highest saddle of the lowest path found on which the guest can travel without end, over the defect's lowest form. The pair has to travel as a whole, so the vacancy must also get round the guest, or leave it and come back. A binding energy is positive where the two attract. The activation energies are the highest saddle over the lone guest on its site, with and without the cost of making the vacancy, and hold at low temperature while few guests are paired. But where a vacancy costs less than the binding energy, most guests on these sites are paired in equilibrium, so the one with equilibrium vacancies counts from the pair, and equals the migration barrier. Clusters aren't allowed for. A guest that prefers another sort of site has to pay that difference too. A removed host atom goes to a reservoir at either of two limits. Each is where the host meets that pure element (face-centred cubic Ni; face-centred cubic Al) or, if that comes first, where the other element's vacancies cost nothing. Each method has its own limits, which are named as in r²SCAN. These are outer bounds, which ignore antisites, the host's other compounds and any that the guest would form. A relaxation volume is by how much the defect would swell the crystal at a fixed shape (which the bulk modulus also assumes), and directions are on the conventional cell's three axes.", "known_errors": "Against measurements, the main method's activation energies with equilibrium vacancies, taken at a pure element's chemical potential or midway between the two and not at these records' narrower limits, were 51% off on average (2.25 eV, and at worst 101% too high, for Mo in MoSi₂) for 10 cases in TiC, ZrC, NbC, NiAl, MoSi₂, TiSi₂, CoSi₂ and TiN, and 9 were too high. That misses our mark for the values. The other functionals erred alike. The cell's size and the search's limits explain a part. The rest, which wasn't tested, is probably that real samples are off stoichiometry, and diffuse by clusters of defects or along boundaries. So diffusion in a real film may be many decades faster. The barrier wasn't checked apart from the other terms. In tests, a final mesh 1.6 times as dense moved 9 barriers by 0.01 eV on average (0.4% of their size, and 0.03 eV at most), and 21 vacancies' formation energies by 0.03 eV on average (1.4% of their size, and 0.13 eV at most). Cells of twice the size moved 14 barriers by 0.09 eV on average (3.0% of their size, and 0.39 eV at most), and 12 vacancies' formation energies by 0.07 eV on average (2.3% of their size, and 0.29 eV at most). VASP in our DFT code's place moved 7 barriers by 0.01 eV on average (0.3% of their size, and 0.02 eV at most), and 4 vacancies' formation energies by 0.01 eV on average (0.3% of their size, and 0.02 eV at most). The search can miss a lower path or form. Of 53 routes that a test searched again, twice as hard and with other potentials, 4 ended with a saddle or a resting form over 0.1 eV lower, and 2 with one that much higher, by up to 23% of the barrier. Binding energies are less sure in proportion. The denser mesh moved 7 of them by 0.03 eV on average (9% of their size, and 0.06 eV at most), and the larger cells moved 10 by 0.04 eV (10%, and 0.14 eV at most).", "doubts": ["Some of these results are doubtful; see the notes after them."], "host": {"name": "Ni₂Al₃", "structure": "Ni₂Al₃ type", "space_group": "P-3m1 (164)", "r²SCAN lattice constants, Å": [4.005, 4.005, 4.869], "r²SCAN bulk modulus, GPa": 145, "supercell": "90 sites, at least 11.96 Å from their images", "formation energy, eV per atom": {"r²SCAN": -0.64, "PBEsol": -0.62, "RPBE": -0.6, "optB86b-vdW": -0.62}, "r²SCAN mean Bader charges, e": {"Ni": -2.75, "Al": 1.83}, "r²SCAN chemical potentials, in eV from the pure elements'": {"Ni-rich": {"Ni": 0.0, "Al": -1.06}, "Al-rich": {"Ni": -1.6, "Al": 0.0}}}, "values": {"migration barrier, eV": {"r²SCAN": 2.63, "PBEsol": 2.52, "RPBE": 2.29, "optB86b-vdW": 2.41}, "vacancy's formation energy, eV": {"against pure Ni": {"r²SCAN": 2.1, "PBEsol": 2.05, "RPBE": 1.93, "optB86b-vdW": 1.96}, "Ni-rich": {"r²SCAN": 2.1, "PBEsol": 2.05, "RPBE": 1.93, "optB86b-vdW": 1.96}, "Al-rich": {"r²SCAN": 0.5, "PBEsol": 0.5, "RPBE": 0.44, "optB86b-vdW": 0.42}}, "activation energy with equilibrium vacancies, eV": {"Ni-rich": {"r²SCAN": 4.69, "PBEsol": 4.52, "RPBE": 4.18, "optB86b-vdW": 4.33}, "Al-rich": {"r²SCAN": 3.1, "PBEsol": 2.97, "RPBE": 2.69, "optB86b-vdW": 2.78}}, "binding energy of the lowest pair, eV": {"r²SCAN": 0.04, "PBEsol": 0.04, "RPBE": 0.04, "optB86b-vdW": 0.04}, "activation energy at a fixed concentration of vacancies, eV": {"r²SCAN": 2.59, "PBEsol": 2.47, "RPBE": 2.25, "optB86b-vdW": 2.37}, "r²SCAN binding energy of a pair 5.77 Å apart, partly with the quicker settings, eV": -0.01, "the path's highest hop that moves the guest": {"in which": "the guest moves 2.75 Å", "its top over the lowest pair, eV": {"r²SCAN": 2.54, "PBEsol": 2.52, "RPBE": 2.28, "optB86b-vdW": 2.41}}, "directions": "That barrier is for travel within the (0 0 1) plane or any equivalent. A vacancy that goes further than 5.8 Å from the guest wasn't tried, and might open more directions at that barrier.", "migration barrier in all three dimensions (an upper bound), eV": {"r²SCAN": 2.71, "PBEsol": 2.62, "RPBE": 2.4, "optB86b-vdW": 2.51}, "agreement": "r²SCAN, PBEsol, RPBE and optB86b-vdW put the migration barrier from 2.29 to 2.63 eV, a spread of 13% of r²SCAN's value."}, "rates": {"about": "Each is log₁₀ of a rate in s⁻¹, as ν exp(−E/kT) with that functional's energy. ν is 5 THz, the frequency in a sine-shaped well of the limiting hop's r²SCAN height, length and mass. That leaves out the entropy and the number of equivalent hops, which can add two or more decades, and an error of 0.1 eV is 0.75 decades at 400 °C.", "one pair's passages over the highest saddle": {"100 °C": {"r²SCAN": -22.9, "PBEsol": -21.3, "RPBE": -18.2, "optB86b-vdW": -19.8}, "400 °C": {"r²SCAN": -7.0, "PBEsol": -6.2, "RPBE": -4.4, "optB86b-vdW": -5.3}, "800 °C": {"r²SCAN": 0.3, "PBEsol": 0.9, "RPBE": 2.0, "optB86b-vdW": 1.4}}}, "the lowest form, in r²SCAN": {"form": "The guest is on a site of Ni, 0.04 Å from its centre. Empty site: Ni (4.8 Å from the guest).", "guest's nearest atoms' distances, Å": {"Al": [2.48, 2.5, 2.5, 2.51, 2.56, 2.57, 2.57, 2.59], "Ni": [2.75, 2.75, 2.77]}, "guest's Bader charge, e": -2.99, "guest's Bader volume, Å³": 27.6, "guest's moment, μB": 0.0, "relaxation volume, Å³": 4.1, "atoms around the guest (x y z from it, Å)": "Al 0.01 -0.01 2.48; Al 2.06 1.18 -0.80; Al 0.01 -2.37 -0.80; Al 0.01 -0.01 -2.51; Al -2.11 1.22 -0.78; Al 0.02 2.37 0.99; Al -2.04 -1.20 0.99; Al 2.07 -1.20 0.98; Ni -0.02 2.32 -1.47; Ni -2.02 -1.15 -1.47; Ni 2.03 -1.17 -1.47"}, "the highest saddle, in r²SCAN": {"on a hop in which": "an atom of Ni moves 2.92 Å", "guest's nearest atoms' distances, Å": {"Al": [2.46, 2.47, 2.47, 2.5, 2.51, 2.57, 2.58, 2.59], "Ni": [2.73, 2.74]}, "guest's moment, μB": 0.0, "relaxation volume, Å³": 7.8, "atoms around the guest (x y z from it, Å)": "Al 2.02 1.20 -0.70; Al 0.03 0.04 2.47; Al -2.02 1.22 -0.74; Al 0.00 -2.37 -0.79; Al 0.00 -0.07 -2.51; Al -0.01 2.39 0.94; Al -2.07 -1.18 0.99; Al 2.07 -1.19 1.01; Ni 2.02 -1.16 -1.43; Ni -2.00 -1.13 -1.49"}, "path": {"about": "Energies here are r²SCAN's with the quicker settings, over form A, which is the lowest with the final ones. These hops can be repeated without end, and each round advances the guest by 2.0 Å along [1 1 0] on average.", "forms": {"A": {"energy, eV": 0.0, "form": "The guest is on a site of Ni, 0.04 Å from its centre. Empty site: Ni (4.8 Å from the guest)."}, "B": {"energy, eV": 0.01, "form": "The guest is on a site of Ni, 0.03 Å from its centre. Empty site: Ni (2.7 Å from the guest)."}, "C": {"energy, eV": 0.9, "form": "The guest is on a site of Ni, 0.06 Å from its centre. Empty or shared sites: Ni (2.8 Å from the guest), Ni (4.9 Å from the guest). An atom of Ni (4.0 Å from the guest) lies off the sites, 2.46 Å from an atom of Al."}, "D": {"energy, eV": 0.05, "form": "The guest is on a site of Ni, 0.04 Å from its centre. Empty site: Ni (4.9 Å from the guest)."}}, "hops": [{"from": "B", "to": "C", "in which": "an atom of Ni moves 2.92 Å", "top, eV": 2.61}, {"from": "C", "to": "D", "in which": "an atom of Ni moves 2.91 Å", "top, eV": 2.56}, {"from": "D", "to": "C", "in which": "an atom of Ni moves 2.91 Å", "top, eV": 2.56}, {"from": "C", "to": "B", "in which": "an atom of Ni moves 2.92 Å", "top, eV": 2.61}, {"from": "B", "to": "B", "in which": "the guest moves 2.75 Å", "top, eV": 2.54}]}, "notes_on_the_results": {"doubts": ["With the highest saddle the whole cell distorts (its far half by 0.12 Å), so that energy may depend much on the cell's size."]}, "run_times": ["r²SCAN relaxation of the perfect supercell, in our DFT code (90 atoms): 26 s on 16 vCPUs (AMD EPYC).", "r²SCAN single points at the full cutoff, on the fine mesh with a search for lower electronic states, and on the coarse mesh, in our DFT code, 11 runs (89 to 90 atoms): 25 to 32 s each on one H100.", "single points in PBEsol, RPBE, optB86b-vdW, in our DFT code, 4 runs (89 to 90 atoms): 9 to 39 s each on one H100.", "relaxations of a reference crystal or molecule in each functional, in our DFT code, 8 runs (1 to 5 atoms): 6 to 34 s each on 8 vCPUs (AMD EPYC, Intel Xeon).", "a search for forms and paths with the learned potential PET-MAD-S 1.6, which only proposes structures (89 atoms): 713 s on 8 vCPUs (AMD EPYC).", "a stretch of the search for the lowest path, which is many r²SCAN relaxations and elastic bands, in our DFT code (89 atoms): 113 s on one H100.", "a search for single sites' forms with the learned potential PET-MAD-S 1.6, which only proposes structures, 2 runs (89 to 90 atoms): 85 to 301 s each on 4 vCPUs (AMD EPYC).", "r²SCAN relaxations of one site, in our DFT code, 2 runs (89 to 90 atoms): 29 to 50 s each on 8 vCPUs (AMD EPYC, AMD EPYC 9755)."]}